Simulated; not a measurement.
{"formula": "CuMgCoO4", "space_group": "Imma", "property": "lattice thermal conductivity", "of": {"temperature_K": 600}, "method": {"name": "the phonons' Boltzmann equation with three-phonon, four-phonon and isotope scattering but none by spins, and wave-like tunnelling between branches, on forces from r²SCAN+U", "program": "The DFT code, phono3py 4.13 and FourPhonon 1.3, with our own scripts for the force constants", "known_error": "In our test of r²SCAN near 300 K on 44 crystals that are bonded in three dimensions, it lay typically 13% above single crystals' measured values and 50% above polycrystals', and one in ten was off by a factor of 2. None of those was a metal or a magnet, or held hydrogen."}, "notes": ["The conductivity is a mean over directions, for the perfect lattice as it is at 0 K, whether or not that survives to this temperature.", "The force constants were fitted to the forces in 50 randomly displaced supercells, with Born charges found by perturbation theory with PBEsol+U, on the crystal as relaxed in that, with a U of 3.32 eV on Co and 7 eV on Cu.", "The forces are those of the antiferromagnetic state that was calculated, at 0 K. Heat that the spins carry is left out, and so is their scattering of phonons. That scattering would lower the lattice's part, above all where the spins are disordered. In our test at 300 K, MnF₂, MnO and MnTe, and NiO and Fe₂O₃ with a U, came out at 0.7 to 1.4 times their measured conductivities, but Cr₂O₃ at 3.4 times.", "The strongest bonds set the cubic forces' share, which says little of a loosely held atom.", "The carriers' medians are weighted by the heat that each mode carries, and that of the free path needn't be the product of the other two. These medians follow whichever modes still carry the heat, so more scattering can raise them.", "Branches are counted from the lowest at each wavevector.", "The phonons' mesh has 490 wavevectors, and a listed mode's share of the heat is that of all its equivalent wavevectors together. The modes nearest Γ also stand for the longer waves that the mesh misses, so their shares, and those of the lowest frequencies, depend on the mesh.", "Tunnelling between branches is in the conductivity, and is left out of the shares of the heat and of the medians.", "The crystal is taken as perfectly ordered, and any mixing of its elements on one kind of site, as in a solid solution, would usually lower the conductivity, and greatly if their masses differ widely.", "An element's sites are numbered in the order in which the structure lists them.", "The heat capacity and the diffusivity too are the vibrations' alone.", "Wavevectors q are in the reciprocal axes of the conventional cell.", "The remaining notes are on the crystal's structure and ground state.", "r²SCAN binds monovalent Cu in oxides too weakly against divalent Cu and the metal, by about 0.1 eV for each Cu atom in our test against measurement. So it makes Cu₂O unstable against CuO and Cu, though the real one is stable.", "r²SCAN+U can choose the wrong magnetic order, or give one to a crystal that really has none."], "caution": "Some of these results are doubtful; see the notes after them.", "values": {"conductivity_W_per_m_K": 17, "conductivity_by_axis_W_per_m_K": {"a": 18, "b": 17, "c": 17}, "isotopically_pure_conductivity_W_per_m_K": 17, "conductivity_in_100_nm_grains_W_per_m_K": 9.9, "conductivity_by_axis_within_one_100_nm_grain_W_per_m_K": {"a": 10, "b": 9.8, "c": 9.5}, "frequency_below_which_heat_is_carried_in_100_nm_grains_cm-1": {"50%": 116, "90%": 303}, "percent_of_heat_by_the_lowest_three_branches_in_100_nm_grains": 74, "lattice_thermal_diffusivity_mm2_per_s": 4.4, "isochoric_heat_capacity_MJ_per_m3_K": 3.86, "heat_carriers": {"median_free_path_nm": 64, "median_speed_km_per_s": 4.2, "median_lifetime_ps": 13, "percent_of_heat_capacity_that_carries_half_the_heat": 0.7}, "frequency_below_which_heat_is_carried_cm-1": {"50%": 89, "90%": 228}, "percent_of_heat_by_frequency_cm-1": {"0 to 100": 56, "100 to 150": 26, "150 to 200": 5, "200 to 250": 5, "250 to 300": 3, "300 to 350": 2, "over 350": 4}, "percent_of_heat_by_branch": {"1": 23, "2": 36, "3": 26, "4": 1, "5": 2, "6": 2, "7 to 42": 10}, "modes_that_carry_the_most_heat": [{"branch": 3, "at": "q = (0, 1/7, 0)", "equivalent_wavevectors": 2, "frequency_cm-1": 62, "speed_km_per_s": 7.4, "lifetime_ps": 43, "percent_of_heat": 3.3}, {"branch": 3, "at": "q = (1/7, 0, 0)", "equivalent_wavevectors": 2, "frequency_cm-1": 64, "speed_km_per_s": 7.5, "lifetime_ps": 41, "percent_of_heat": 3.2}, {"branch": 2, "at": "q = (1/7, 1/7, 1/5)", "equivalent_wavevectors": 8, "frequency_cm-1": 64, "speed_km_per_s": 4.4, "lifetime_ps": 34, "percent_of_heat": 2.8}, {"branch": 3, "at": "q = (0, 1/7, 1/5)", "equivalent_wavevectors": 4, "frequency_cm-1": 90, "speed_km_per_s": 7.5, "lifetime_ps": 20, "percent_of_heat": 2.7}, {"branch": 3, "at": "q = (1/7, 0, 1/5)", "equivalent_wavevectors": 4, "frequency_cm-1": 90, "speed_km_per_s": 7.5, "lifetime_ps": 18, "percent_of_heat": 2.4}, {"branch": 2, "at": "q = (1/7, 1/7, 0)", "equivalent_wavevectors": 4, "frequency_cm-1": 53, "speed_km_per_s": 4.4, "lifetime_ps": 51, "percent_of_heat": 2.4}, {"branch": 3, "at": "q = (0, 0, 1/5)", "equivalent_wavevectors": 2, "frequency_cm-1": 56, "speed_km_per_s": 6.9, "lifetime_ps": 36, "percent_of_heat": 2.4}, {"branch": 3, "at": "q = (1/7, 1/7, 1/5)", "equivalent_wavevectors": 8, "frequency_cm-1": 105, "speed_km_per_s": 6.8, "lifetime_ps": 12, "percent_of_heat": 2.3}], "heat_capacity_weighted_anharmonic_linewidth_percent_of_frequency": 1.4, "cubic_forces_at_classical_thermal_displacements_percent_of_harmonic": 22, "four_phonon_percent_of_heat_carrying_phonons_scattering": 5, "tunnelling_percent_of_conductivity": 3}, "structure": {"cell": {"a": 5.76, "b": 5.805, "c": 8.208}, "sites": [["Cu", "4a", 0, 0, 0], ["Mg", "4e", 0, 0.25, 0.6238], ["Co", "4c", 0.25, 0.25, 0.25], ["O", "8h", 0, 0.0302, 0.2419], ["O", "8i", 0.2303, 0.25, 0.0181]], "relaxed_in": "r²SCAN+U (U = 2.3 eV on Co)", "starting_structure": "a calculated one from the Alexandria database"}, "ground_state": {"method": "r²SCAN+U", "program": "dft", "energy_above_hull_meV_per_atom": 8, "magnetic_order": "antiferromagnetic"}, "notes_on_the_results": {"notes": ["Those differ slightly, which adds to the error of any difference between the runs, and can by itself fail a check.", "The conductivity would be 5% higher without four-phonon scattering, and unchanged in the relaxation-time approximation.", "Our own correction for the longest sound waves, which phono3py's mesh samples poorly, gives 15% of the conductivity.", "The grains' walls are taken to scatter every phonon. The conductivity in grains includes 0.53 W/(m K) of tunnelling, which was calculated again with the walls' scattering added to the modes' widths. The values by axis within one grain include tunnelling.", "Tunnelling isn't calculated again for the mean values without four-phonon scattering and with one isotope of each element, but is held at 0.52 W/(m K).", "By the fitted force constants, the lowest optical mode at Γ is 196 cm⁻¹, with 69% of its kinetic energy on Cu, 16% on Co and 15% on O (12% on O1); and the lowest mode of the waves that double the cell, at q = (0, 1/2, 1/2), is 103 cm⁻¹, moving the atoms mostly along a, with 37% of its kinetic energy on Co, 32% on O (19% on O1 and 13% on O2) and 25% on Cu. A mode can be low because its atoms are heavy, so these shares needn't show which atom is held most loosely.", "A separate calculation of its harmonic spectrum, by frozen waves, found no imaginary mode at its own wavevectors. Harmonic force constants are symmetric, but those from this crystal's frozen waves depart from that by up to 0.33 eV/Å², where under 0.01 is usual. So the waves' forces are unsound, perhaps because the electrons didn't keep one state as the atoms moved, and they don't show whether the crystal would distort. The same may have spoilt the numbers here.", "The remaining notes are on the crystal's structure and ground state.", "The crystal has moments on Cu, which has no U, and in our tests on such compounds the gap in r²SCAN+U was typically a third of HSE06's."]}, "run_times": {"this_property": ["Drawing of randomly displaced supercells: 3 s on 4 vCPUs (AMD EPYC).", "r²SCAN+U single point, with its SCF unconverged, 18 runs (spin-polarised): from 11 min (84 atoms, 2×2×2 k-mesh) to 4.5 h (140 atoms, 12 k-points) on 16 vCPUs (AMD EPYC), summing to 15 h.", "r²SCAN+U single point, 18 runs (spin-polarised): from 18 min (84 atoms, 2×2×2 k-mesh) to 3.6 h (140 atoms, 2×2×2 k-mesh) on 32 vCPUs, summing to 22 h.", "r²SCAN+U single point, 36 runs (spin-polarised): from 2.3 min (84 atoms, 2×2×2 k-mesh) to 29 min (140 atoms, 2×2×2 k-mesh) on 16 vCPUs (AMD EPYC), summing to 5.5 h.", "PBEsol+U single point, 6 runs (28 atoms, 36 k-points, spin-polarised): 17 to 33 s each on 4 vCPUs (AMD EPYC), summing to 2.6 min.", "PBEsol+U single point, 2 runs (28 atoms, spin-polarised): 20 s (150 k-points) and 27 s (192 k-points) on 16 vCPUs (AMD EPYC).", "PBEsol+U search for the lowest filling of the orbitals (28 atoms, 8 k-points, spin-polarised, light settings): 66 s on 4 vCPUs (AMD EPYC).", "PBEsol+U relaxation (28 atoms, 72 k-points, spin-polarised, 6 steps): 18 s on 16 vCPUs (AMD EPYC).", "PBEsol+U single point with band energies, 3 runs (28 atoms, 150 k-points, spin-polarised): from 18 s (bands at 17 k-points) to 35 s (bands at 108 k-points) on 16 vCPUs (AMD EPYC), summing to 79 s.", "PBEsol+U DFPT permittivity and Born charges with their ground state (28 atoms, 150 k-points, further k-points of its own for the field's response, spin-polarised): 4.2 min on 16 vCPUs (AMD EPYC).", "phono3py and FourPhonon, phonon Boltzmann transport with three-phonon scattering and randomly sampled four-phonon processes, after a fit of force constants to given forces (14 atoms, 490 three-phonon q-points): 4.5 min on 16 vCPUs (AMD EPYC).", "Together these used 1035 vCPU-hours."]}}